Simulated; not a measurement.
{"property": "binding of a point defect to a dislocation", "host": "GaN", "host_structure": "wurtzite", "dislocation": "perfect basal screw dislocation", "burgers_vector": "1/3⟨11-20⟩, 3.18 Å long", "line": "⟨11-20⟩", "form": "shuffle set, in the middle of a six-membered ring (rings as seen along the line)", "defect": "In in place of Ga", "series": ["Substitutes for Ga, and its vacancy, at the perfect basal screw dislocation (shuffle set) in GaN, by defect", "In in place of Ga at the dislocations of GaN, by dislocation"], "definition": "The defect's energy in the perfect crystal less that at its best place found at the core, each over the same cell without it, so that a positive value means attraction. The defect is defined by the atoms added and removed, and may take any shape. The main value has the Fermi level at the middle of each method's own gap, and on each side the charge that HSE06 makes stable there, among those found. The cores' own bands keep their filling.", "cell": "A periodic cell of 576 atoms, 12.7 Å long along the line, has two straight dislocations of opposite sign. Each lies 16 Å from the nearest other, and the cell was strained to cancel its mean stress, except along the line. They were begun undissociated, and the cell is too small for widely split partials. One dislocation takes the defect.", "method": "Plane-wave PAW DFT in our DFT code, at 0 K, with no vibrations or spin–orbit coupling. Every run has a cutoff of 330 eV (the middle of its fade, and below the program's default for many elements) and Gaussian smearing of 0.01 eV. r²SCAN relaxed the structures, at its own lattice. The values in HSE06 and a dielectric-dependent r²SCAN hybrid (18.4% exact exchange, which is 1/ε∞ in r²SCAN) are single points on those. Each supercell's energy follows our DFT code's search for lower electronic states, magnetic ones included. The reference is a perfect supercell of 576 atoms with the same length along the line. Forces are under 0.02 eV/Å, at the k-point (¼, ¼, ¼). Charged cells have Kumagai and Oba's correction, with r²SCAN's static permittivity (a mean of 9.9), and the two cells are aligned by the potential at the atoms farthest from the cores. A charge counts only where our own test finds its carriers bound to the defect, and not spread through the cell or along a core. A carrier that only a hybrid's own relaxation would trap is missed.", "search": "At the core the learned potential PET-MAD made 57 relaxations, from unlike sites and from random leaps. At each charge of the main search another learned potential relaxed 34 starts. DFT relaxed 9 structures: the lowest of those and some sites picked for their strain or bonding, and at other charges its own lowest and some with a bond opened. The perfect crystal was searched likewise, with 3 in DFT.", "known_errors": "This kind of calculation missed its small check against measurements. In Si, r²SCAN binds neutral O 44% and neutral B 90% more strongly than measured, and neutral Au 53% more weakly, though measurements average over sites. A weaker check of sites, mostly against images of nitride alloys, passed with 9 of 10: in eight cases in GaN, AlN and diamond (four from one experiment) r²SCAN puts the solute on the observed side of the core, as its size alone would, and in GaN it picks the dislocation that gathers more Al, but not the one that gathers more Mg. Binding energies in other hosts, and the charge levels, are unchecked. In 15 repeats, a cell with 1.8 times the atoms changed r²SCAN's binding by 0.025 eV (3%) on average, and by up to 0.08 eV (20%) for a charged dopant in GaAs. In 5, a longer line changed it by 0.016 eV (1%) on average. In 29 random cases, two searches from different seeds, one twice as wide and neither with exchanges of atoms, gave main values within 0.05 eV in 25. For a vacancy and an interstitial in SiC they differed by 0.6 and 0.7 eV (19 and 66%). In 6 cases the energy at some charge differed by over 0.1 eV, so the other charges and the levels are less sure. On 67 bindings in 14 semiconductors, r²SCAN in VASP differed by 0.024 eV (2%) on average, and at most by 0.18 eV (43%), for Cu in InP. That leaves out five in which VASP ended in another spin state, and those in which it gave no value. In 58 tests of r²SCAN, PBEsol and RPBE on small cells, these settings gave forces within 0.5% of those at 600 eV with the default cores.", "charge": {"at_the_core": 0, "in_the_perfect_crystal": 0}, "binding_energy_eV": {"r²SCAN": 0.81, "HSE06": 0.78, "dielectric-dependent r²SCAN hybrid": 0.82}, "agreement": "All find attraction. They span 0.04 eV, or 5% of their mean size.", "second_code": {"about": "r²SCAN single points on the same structures and k-points, in VASP at 520 eV with its own PAW files and from the same starting moments, with the charge 0 on both sides.", "binding_eV": {"VASP": 0.81, "our DFT code": 0.81}}, "by_charge": {"+2": {"r²SCAN at the core": "leaves holes in a band", "r²SCAN in the perfect crystal": "leaves holes in a band"}, "0": {"r²SCAN at the core": "4 N at 2.14–2.20 Å, 0.0 μB", "r²SCAN in the perfect crystal": "4 N at 2.11–2.12 Å, 0.0 μB", "binding_eV": {"r²SCAN": 0.81, "HSE06": 0.78}}, "−2": {"r²SCAN at the core": "leaves electrons in a band", "r²SCAN in the perfect crystal": "leaves electrons in a band"}}, "charge_levels": {"about": "Transitions between the charges that count, in eV above the perfect crystal's valence edge, so with no shallow, hydrogen-like ones. HSE06 has only the charges that r²SCAN makes stable in or near its gap, at the core or in the crystal. The core's are given only within the window in which the clean core stays neutral, as judged by the clean array's bands and by opening a bond to trap two carriers, with like trials of one. Here it's narrowed by a deeper trap, which separate runs found by relaxing a guest's charged form without the guest.", "r²SCAN": {"crystal's_gap": 2.37, "in_the_perfect_crystal": "none found", "window": [0.16, 2.15], "at_the_core": "none found", "binding_eV_with_the_Fermi_level_at_the_window's_ends": [0.81, 0.81]}, "HSE06": {"crystal's_gap": 3.21, "in_the_perfect_crystal": "none found", "window": [0.24, 2.98], "at_the_core": "none found", "binding_eV_with_the_Fermi_level_at_the_window's_ends": [0.78, 0.78]}}, "by_place": {"about": "r²SCAN's binding at each unlike place that it relaxed, with the charge 0 there and in the perfect crystal.", "columns": ["x from the core's middle (Å)", "y", "the clean site's volume (% over the crystal's)", "nearest atoms", "binding (eV)"], "rows": [[1.0, -0.8, 2.1, "4 N at 2.14–2.20 Å", 0.81], [-0.8, 1.7, 2.1, "4 N at 2.12–2.19 Å", 0.52], [-1.8, -0.8, 0.2, "4 N at 2.11–2.21 Å", 0.46], [2.0, 1.7, -0.8, "4 N at 2.11–2.16 Å", 0.22], [7.5, -8.6, 0.0, "4 N at 2.11 Å", 0.0, "between the dislocations"]]}, "structures_in_r²SCAN": {"about": "Of the main states. Atoms are given in Å from the guest, with z along the line, and at the core y normal to (0001). The crystal's nearest neighbours are 1.95 Å apart. A Löwdin charge depends on its basis, and suits only a comparison of the two places.", "clean_core": {"period_ang": 3.18, "in_6.37_ang_of_line": {"rings_of_3_4_5_or_7_atoms": {}, "atoms_without_their_four_usual_neighbours": {}}, "shortest_and_longest_bonds_ang": {"Ga–N": [1.9, 2.14]}, "least_and_greatest_bond_angle_deg": [91, 130]}, "at_the_core": {"ang_from_the_core's_middle": 1.3, "clean_site's_Voronoi_volume_percent_over_the_crystal's": 2.1, "clean_site's_neighbours": {"N": 4}, "electron's_potential_energy_at_the_clean_site_over_the_far_atoms'_eV": -0.34, "nearest_atoms": "4 N at 2.14–2.20 Å", "ang_off_its_site": 0.04, "host_atoms_that_moved_over_0.3_bonds": 0, "Lowdin_charge_e": 1.03, "moment_added_to_the_cell_muB": 0.0, "atoms": ["In 0.00 0.00 0.00", "N 1.10 -0.68 1.70", "N 1.07 -0.71 -1.73", "N -1.87 -0.68 -0.90", "N -0.01 2.06 0.77", "Ga -2.82 0.02 0.58", "Ga 0.97 2.62 -0.86", "N -1.70 -0.63 2.33", "N -0.02 1.91 -2.44", "Ga 1.02 -2.61 1.44", "Ga 2.84 -0.02 -1.43", "N 0.05 -3.21 -0.22", "Ga 0.06 0.00 3.22", "Ga -1.80 -2.61 -0.63", "Ga 0.03 -0.03 -3.24", "Ga 1.01 -2.63 -1.80", "Ga 2.87 -0.01 1.80", "N -2.81 1.92 -0.07", "Ga -1.81 2.60 1.41"]}, "in_the_perfect_crystal": {"nearest_atoms": "4 N at 2.11–2.12 Å", "ang_off_its_site": 0.01, "host_atoms_that_moved_over_0.3_bonds": 0, "Lowdin_charge_e": 0.99, "moment_added_to_the_cell_muB": 0.0, "relaxation_volume_from_the_cell's_pressure_ang3": 7.5, "atoms": ["In 0.00 0.00 0.00", "N -1.00 -0.68 -1.72", "N -1.00 -0.69 1.72", "N 1.99 -0.68 0.00", "N 0.00 2.12 0.00", "N 0.00 -3.20 0.00", "Ga 1.87 -2.62 0.00", "Ga -0.94 -2.62 -1.62", "Ga -0.94 -2.62 1.62", "Ga -0.01 0.01 -3.22", "Ga -0.01 0.01 3.22", "Ga 1.86 2.64 0.00", "Ga 2.80 0.01 -1.61", "Ga -0.93 2.64 -1.61", "Ga 2.80 0.01 1.61", "Ga -0.93 2.64 1.61", "Ga -2.79 0.01 -1.62", "Ga -2.79 0.01 1.62"]}}, "run_times": ["r²SCAN relaxation of the host alone in the dipole's cell, with a search for lower electronic states, in our DFT code (576 atoms): 417 s on 32 vCPUs (AMD EPYC).", "a search of a defect's sites and shapes, with the learned potential PET-MAD, 2 runs (576 atoms): 246 to 247 s each on 16 vCPUs (Intel Xeon).", "r²SCAN relaxation of the defect in the dipole's cell, with a search for lower electronic states, in our DFT code, 9 runs (576 atoms): 29 to 60 s each on one H100.", "relaxations with a learned potential, and not DFT, 6 runs (576 atoms): 4 to 9 s each on one shared H100.", "HSE06 single point of the defect in the dipole's cell, with a search for lower electronic states, in our DFT code, 2 runs (576 atoms): 62 s each on one H100.", "HSE06 single point of the host alone in the dipole's cell, with a search for lower electronic states, in our DFT code (576 atoms): 57 s on one H200.", "r²SCAN relaxation of carriers that the clean core traps, in the dipole's cell, with a search for lower electronic states, in our DFT code, 4 runs (576 atoms): 450 to 2,179 s each on 32 vCPUs (AMD EPYC, Intel Xeon).", "dielectric-dependent r²SCAN hybrid single point of the defect in the dipole's cell, with a search for lower electronic states, in our DFT code (576 atoms): 77 s on one H100.", "dielectric-dependent r²SCAN hybrid single point of the host alone in the dipole's cell, with a search for lower electronic states, in our DFT code (576 atoms): 71 s on one H200.", "r²SCAN relaxation of the host alone in the perfect supercell, with a search for lower electronic states, in our DFT code (576 atoms): 513 s on 32 vCPUs (AMD EPYC).", "r²SCAN relaxation of the defect in the perfect supercell, with a search for lower electronic states, in our DFT code, 3 runs (576 atoms): 28 to 36 s each on one H100.", "HSE06 single point of the defect in the perfect supercell, with a search for lower electronic states, in our DFT code (576 atoms): 61 s on one H100.", "HSE06 single point of the host alone in the perfect supercell, with a search for lower electronic states, in our DFT code (576 atoms): 57 s on one H200.", "dielectric-dependent r²SCAN hybrid single point of the defect in the perfect supercell, with a search for lower electronic states, in our DFT code (576 atoms): 77 s on one H100.", "dielectric-dependent r²SCAN hybrid single point of the host alone in the perfect supercell, with a search for lower electronic states, in our DFT code (576 atoms): 70 s on one H200."]}